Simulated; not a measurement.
{"series": "Wet etching of Si(OSiH₃)₂(OH)–OSiH₃, with 3 further water molecules", "what_changes": "the etchant", "about": "These values are gathered from the members' own records, and the series may have further members that aren't given here. A pair of members is compared in the methods that have both. The methods disagree on it if two put it in opposite orders, each by more than any stated margin, and it's otherwise too close to tell if one is within that margin. Signs are counted likewise. A percentage is null where the mean size is within the margin. Agreement between methods doesn't show that they're right.", "quantities": [{"quantity": "the free-energy barrier at 25 °C, in kJ/mol, as the largest rise from the separate reactants, their complex or an intermediate", "methods_and_checks": ["Each cluster is a free molecule, whose name gives the bond that breaks after a dash, or as atoms 1 and 2 of its SMILES, and one step's rate isn't a film's etch rate. The functionals' values are def2-TZVPD single points by PySCF 2.15.1, in SMD water unless another continuum is named, on B3LYP-D4's structures, which a learned potential proposed, and with B3LYP-D4's vibrations. Any CCSD(T) is Psi4 1.11's DLPNO, with MP2's correction to the basis limit and ωB97M-V's solvation. The separate reactants are the cluster alone, and the etchant with its waters, each at 1 mol/L but for water, which is pure. Every method's barrier is along the path whose top is the lowest found by ωB97M-V, though it may start from a minimum beside that path, and every method's highest free energy is on that same path, which needn't be the lowest by the other methods. These calculations missed their check against measurements. ωB97M-V's barriers are 13 kJ/mol (17%) off on average for molecules in water, and order 49 of 53 clearly different pairs rightly, but its differences are about as far off as the measured ones are large. Against films' etch rates it's 27 kJ/mol (30%) off for Si, Ge and their compounds, and 44 (54%) too low for metals' oxides. It orders only 24 of 35 clear pairs of films rightly, and wrongly makes nitride faster than silica in dilute HF, and Ge slower than Si in H₂O₂.", {"for": ["OH⁻", "H₃O⁺ (hydrolysis)", "water, helped by HF", "water, helped by F⁻", "water, helped by H₃PO₄", "water, helped by H₂PO₄⁻", "water, helped by H₂SO₄", "water, helped by NH₃", "water, helped by NH₄⁺", "OH⁻ with N(CH₃)₄⁺", "water, helped by acetic acid"], "about": "Water's own path also runs in such a bath, so a barrier above water's doesn't mean that this etchant slows the step."}, {"for": ["H₃O⁺ (hydrolysis)"], "about": "H₃O⁺ has to stay beside the bond, and one of its own few waters attacks, so its barrier is probably higher than in a bath. "}, {"for": ["two HF", "HF with H₃O⁺", "F⁻ with NH₄⁺", "HF with HCl", "HF with acetic acid", "H₃PO₄ with H₃O⁺", "H₂SO₄", "water, helped by H₂SO₄", "HCl", "OH⁻ with N(CH₃)₄⁺"], "about": "The etchant's parts start together, and the cost of bringing them together from a dilute bath is left out."}], "members": [{"member": "water", "note": "Associative.", "ωB97M-V": 82.1, "PBE0-D3(BJ)": 79.7, "r²SCAN-D4": 72.4, "LC-ωPBE-D3(BJ)": 82.1, "CCSD(T)": 94.1, "ωB97M-V in C-PCM": 89.0}, {"member": "OH⁻", "note": "Associative.", "ωB97M-V": 71.8, "PBE0-D3(BJ)": 75.4, "r²SCAN-D4": 68.4, "LC-ωPBE-D3(BJ)": 73.8, "CCSD(T)": 80.3, "ωB97M-V in C-PCM": 63.9}, {"member": "H₃O⁺ (hydrolysis)", "note": "Associative. Its record lists a doubt.", "PBE0-D3(BJ)": 90.5, "r²SCAN-D4": 85.0, "LC-ωPBE-D3(BJ)": 90.6, "CCSD(T)": 97.1, "ωB97M-V in C-PCM": 95.2}, {"member": "HF", "note": "Associative.", "ωB97M-V": 58.8, "PBE0-D3(BJ)": 63.3, "r²SCAN-D4": 52.1, "LC-ωPBE-D3(BJ)": 62.5, "CCSD(T)": 72.9, "ωB97M-V in C-PCM": 67.3}, {"member": "F⁻", "note": "Associative.", "ωB97M-V": 73.8, "PBE0-D3(BJ)": 77.0, "r²SCAN-D4": 64.8, "LC-ωPBE-D3(BJ)": 84.8, "CCSD(T)": 82.0, "ωB97M-V in C-PCM": 66.9}, {"member": "HF₂⁻", "note": "Associative.", "ωB97M-V": 54.3, "PBE0-D3(BJ)": 59.5, "r²SCAN-D4": 46.8, "LC-ωPBE-D3(BJ)": 64.9, "CCSD(T)": 70.7, "ωB97M-V in C-PCM": 52.4}, {"member": "two HF", "note": "Associative. Its zero leaves out the coming together of HF and HF from a dilute bath, whose free energy is +4 kJ/mol by ωB97M-V at 1 mol/L, from three waters round each.", "ωB97M-V": 63.4, "PBE0-D3(BJ)": 69.5, "r²SCAN-D4": 58.0, "LC-ωPBE-D3(BJ)": 69.4, "ωB97M-V in C-PCM": 72.2}, {"member": "H₂F₃⁻", "note": "Associative.", "ωB97M-V": 43.9, "PBE0-D3(BJ)": 56.2, "r²SCAN-D4": 39.9, "LC-ωPBE-D3(BJ)": 55.6, "ωB97M-V in C-PCM": 53.2}, {"member": "HF with H₃O⁺", "note": "Associative. Its zero leaves out the coming together of HF and H₃O⁺ from a dilute bath, whose free energy is +21 kJ/mol by ωB97M-V at 1 mol/L, from three waters round each.", "ωB97M-V": 68.4, "PBE0-D3(BJ)": 73.9, "r²SCAN-D4": 66.9, "LC-ωPBE-D3(BJ)": 73.8, "CCSD(T)": 78.2, "ωB97M-V in C-PCM": 80.4}, {"member": "F⁻ with NH₄⁺", "note": "Associative. Its zero leaves out the coming together of F⁻ and NH₄⁺ from a dilute bath, whose free energy is −6 kJ/mol by ωB97M-V at 1 mol/L, from three waters round each.", "ωB97M-V": 82.2, "PBE0-D3(BJ)": 80.2, "r²SCAN-D4": 74.0, "LC-ωPBE-D3(BJ)": 88.5, "ωB97M-V in C-PCM": 74.7}, {"member": "HF with HCl", "note": "Associative. Its zero leaves out the coming together of Cl⁻, H₃O⁺ and HF from a dilute bath, whose free energy is +45 kJ/mol by ωB97M-V at 1 mol/L, from three waters round each.", "ωB97M-V": 62.7, "PBE0-D3(BJ)": 72.5, "r²SCAN-D4": 61.6, "LC-ωPBE-D3(BJ)": 68.0, "ωB97M-V in C-PCM": 68.8}, {"member": "HF with acetic acid", "note": "Associative. Its zero leaves out the coming together of C₂H₄O₂ and HF from a dilute bath, whose free energy is +5 kJ/mol by ωB97M-V at 1 mol/L, from three waters round each.", "ωB97M-V": 50.1, "PBE0-D3(BJ)": 54.5, "r²SCAN-D4": 42.5, "LC-ωPBE-D3(BJ)": 55.3, "ωB97M-V in C-PCM": 59.7}, {"member": "water, helped by HF", "note": "Associative.", "ωB97M-V": 87.3, "PBE0-D3(BJ)": 85.3, "r²SCAN-D4": 75.7, "LC-ωPBE-D3(BJ)": 83.2, "ωB97M-V in C-PCM": 96.0}, {"member": "water, helped by F⁻", "note": "Associative.", "ωB97M-V": 87.5, "PBE0-D3(BJ)": 86.8, "r²SCAN-D4": 75.7, "LC-ωPBE-D3(BJ)": 91.7, "ωB97M-V in C-PCM": 75.5}, {"member": "H₃PO₄", "note": "Associative.", "ωB97M-V": 74.6, "PBE0-D3(BJ)": 75.9, "r²SCAN-D4": 74.3, "LC-ωPBE-D3(BJ)": 75.0, "ωB97M-V in C-PCM": 75.4}, {"member": "H₂PO₄⁻", "note": "Associative.", "ωB97M-V": 58.1, "PBE0-D3(BJ)": 55.9, "r²SCAN-D4": 49.2, "LC-ωPBE-D3(BJ)": 54.7, "ωB97M-V in C-PCM": 53.3}, {"member": "H₃PO₄ with H₃O⁺", "note": "Associative. Its zero leaves out the coming together of H₃PO₄ and H₃O⁺ from a dilute bath, whose free energy is +10 kJ/mol by ωB97M-V at 1 mol/L, from three waters round each.", "ωB97M-V": 84.4, "PBE0-D3(BJ)": 81.0, "r²SCAN-D4": 77.3, "LC-ωPBE-D3(BJ)": 82.4, "ωB97M-V in C-PCM": 99.1}, {"member": "water, helped by H₃PO₄", "note": "Associative.", "ωB97M-V": 71.8, "PBE0-D3(BJ)": 67.0, "r²SCAN-D4": 57.1, "LC-ωPBE-D3(BJ)": 66.3, "ωB97M-V in C-PCM": 68.7}, {"member": "water, helped by H₂PO₄⁻", "note": "Associative.", "ωB97M-V": 58.8, "ωB97M-V in C-PCM": 54.8}, {"member": "H₂SO₄", "note": "Associative. Its zero leaves out the coming together of HSO₄⁻ and H₃O⁺ from a dilute bath, whose free energy is +21 kJ/mol by ωB97M-V at 1 mol/L, from three waters round each.", "ωB97M-V": 68.5, "PBE0-D3(BJ)": 71.6, "r²SCAN-D4": 70.1, "LC-ωPBE-D3(BJ)": 69.1, "ωB97M-V in C-PCM": 68.3}, {"member": "water, helped by H₂SO₄", "note": "Associative. Its zero leaves out the coming together of HSO₄⁻ and H₃O⁺ from a dilute bath, whose free energy is +13 kJ/mol by ωB97M-V at 1 mol/L, from three waters round each.", "ωB97M-V": 73.6, "PBE0-D3(BJ)": 77.6, "r²SCAN-D4": 73.3, "LC-ωPBE-D3(BJ)": 74.2, "ωB97M-V in C-PCM": 71.9}, {"member": "HCl", "note": "Direct. Its zero leaves out the coming together of Cl⁻ and H₃O⁺ from a dilute bath, whose free energy is +22 kJ/mol by ωB97M-V at 1 mol/L, from three waters round each.", "ωB97M-V": 87.1, "PBE0-D3(BJ)": 95.5, "r²SCAN-D4": 96.5, "LC-ωPBE-D3(BJ)": 89.5, "ωB97M-V in C-PCM": 87.2}, {"member": "NH₃", "note": "Associative.", "ωB97M-V": 113.2, "PBE0-D3(BJ)": 112.4, "r²SCAN-D4": 100.9, "LC-ωPBE-D3(BJ)": 108.8, "ωB97M-V in C-PCM": 114.2}, {"member": "water, helped by NH₃", "note": "Associative.", "ωB97M-V": 58.6, "PBE0-D3(BJ)": 57.1, "r²SCAN-D4": 48.8, "LC-ωPBE-D3(BJ)": 59.0, "ωB97M-V in C-PCM": 62.6}, {"member": "water, helped by NH₄⁺", "note": "Associative.", "ωB97M-V": 96.4, "PBE0-D3(BJ)": 90.1, "r²SCAN-D4": 79.8, "LC-ωPBE-D3(BJ)": 97.4, "ωB97M-V in C-PCM": 107.9}, {"member": "OH⁻ with N(CH₃)₄⁺", "note": "Associative. Its zero leaves out the coming together of C₄H₁₂N⁺ and OH⁻ from a dilute bath, whose free energy is +6 kJ/mol by ωB97M-V at 1 mol/L, from three waters round each.", "ωB97M-V": 64.0, "PBE0-D3(BJ)": 69.0, "r²SCAN-D4": 65.5, "LC-ωPBE-D3(BJ)": 66.2, "ωB97M-V in C-PCM": 67.3}, {"member": "NH₂OH, by its O", "note": "Associative.", "ωB97M-V": 88.7, "PBE0-D3(BJ)": 90.4, "r²SCAN-D4": 82.9, "LC-ωPBE-D3(BJ)": 90.2, "ωB97M-V in C-PCM": 93.7}, {"member": "HO₂⁻, keeping its O–O bond", "note": "Associative.", "ωB97M-V": 65.7, "PBE0-D3(BJ)": 68.6, "r²SCAN-D4": 63.0, "LC-ωPBE-D3(BJ)": 71.0, "ωB97M-V in C-PCM": 61.0}, {"member": "H₂O₂, keeping its O–O bond", "note": "Associative.", "ωB97M-V": 84.6, "PBE0-D3(BJ)": 91.5, "r²SCAN-D4": 81.0, "LC-ωPBE-D3(BJ)": 92.3, "ωB97M-V in C-PCM": 87.2}, {"member": "acetic acid", "note": "Associative.", "ωB97M-V": 79.2, "PBE0-D3(BJ)": 81.4, "r²SCAN-D4": 78.2, "LC-ωPBE-D3(BJ)": 80.4, "ωB97M-V in C-PCM": 89.1}, {"member": "water, helped by acetic acid", "note": "Associative.", "ωB97M-V": 92.2, "PBE0-D3(BJ)": 85.4, "r²SCAN-D4": 75.5, "LC-ωPBE-D3(BJ)": 88.8, "ωB97M-V in C-PCM": 92.4}]}, {"quantity": "the path's highest free energy above the separate reactants at 25 °C, in kJ/mol", "methods_and_checks": ["Each cluster is a free molecule, whose name gives the bond that breaks after a dash, or as atoms 1 and 2 of its SMILES, and one step's rate isn't a film's etch rate. The functionals' values are def2-TZVPD single points by PySCF 2.15.1, in SMD water unless another continuum is named, on B3LYP-D4's structures, which a learned potential proposed, and with B3LYP-D4's vibrations. Any CCSD(T) is Psi4 1.11's DLPNO, with MP2's correction to the basis limit and ωB97M-V's solvation. The separate reactants are the cluster alone, and the etchant with its waters, each at 1 mol/L but for water, which is pure. Every method's barrier is along the path whose top is the lowest found by ωB97M-V, though it may start from a minimum beside that path, and every method's highest free energy is on that same path, which needn't be the lowest by the other methods. These calculations missed their check against measurements. ωB97M-V's barriers are 13 kJ/mol (17%) off on average for molecules in water, and order 49 of 53 clearly different pairs rightly, but its differences are about as far off as the measured ones are large. Against films' etch rates it's 27 kJ/mol (30%) off for Si, Ge and their compounds, and 44 (54%) too low for metals' oxides. It orders only 24 of 35 clear pairs of films rightly, and wrongly makes nitride faster than silica in dilute HF, and Ge slower than Si in H₂O₂.", {"for": ["OH⁻", "H₃O⁺ (hydrolysis)", "water, helped by HF", "water, helped by F⁻", "water, helped by H₃PO₄", "water, helped by H₂PO₄⁻", "water, helped by H₂SO₄", "water, helped by NH₃", "water, helped by NH₄⁺", "OH⁻ with N(CH₃)₄⁺", "water, helped by acetic acid"], "about": "Water's own path also runs in such a bath, so a barrier above water's doesn't mean that this etchant slows the step."}, {"for": ["H₃O⁺ (hydrolysis)"], "about": "H₃O⁺ has to stay beside the bond, and one of its own few waters attacks, so its barrier is probably higher than in a bath. "}, {"for": ["two HF", "HF with H₃O⁺", "F⁻ with NH₄⁺", "HF with HCl", "HF with acetic acid", "H₃PO₄ with H₃O⁺", "H₂SO₄", "water, helped by H₂SO₄", "HCl", "OH⁻ with N(CH₃)₄⁺"], "about": "The etchant's parts start together, and the cost of bringing them together from a dilute bath is left out."}], "members": [{"member": "water", "ωB97M-V": 82.1, "PBE0-D3(BJ)": 79.7, "r²SCAN-D4": 72.4, "LC-ωPBE-D3(BJ)": 82.1, "CCSD(T)": 94.1, "ωB97M-V in C-PCM": 89.0}, {"member": "OH⁻", "PBE0-D3(BJ)": 51.6, "r²SCAN-D4": 41.7, "LC-ωPBE-D3(BJ)": 54.1, "CCSD(T)": 57.3, "ωB97M-V in C-PCM": 40.8}, {"member": "H₃O⁺ (hydrolysis)", "PBE0-D3(BJ)": 90.5, "r²SCAN-D4": 85.0, "LC-ωPBE-D3(BJ)": 90.6, "CCSD(T)": 97.1, "ωB97M-V in C-PCM": 95.2}, {"member": "HF", "ωB97M-V": 58.8, "PBE0-D3(BJ)": 63.3, "r²SCAN-D4": 52.1, "LC-ωPBE-D3(BJ)": 62.5, "CCSD(T)": 72.9, "ωB97M-V in C-PCM": 67.3}, {"member": "F⁻", "ωB97M-V": 73.8, "PBE0-D3(BJ)": 77.0, "r²SCAN-D4": 64.8, "LC-ωPBE-D3(BJ)": 84.8, "CCSD(T)": 82.0, "ωB97M-V in C-PCM": 66.9}, {"member": "HF₂⁻", "ωB97M-V": 54.3, "PBE0-D3(BJ)": 59.5, "r²SCAN-D4": 46.8, "LC-ωPBE-D3(BJ)": 64.9, "CCSD(T)": 70.7, "ωB97M-V in C-PCM": 52.4}, {"member": "two HF", "ωB97M-V": 63.4, "PBE0-D3(BJ)": 69.5, "r²SCAN-D4": 58.0, "LC-ωPBE-D3(BJ)": 69.4, "ωB97M-V in C-PCM": 72.2}, {"member": "H₂F₃⁻", "ωB97M-V": 43.9, "PBE0-D3(BJ)": 56.2, "r²SCAN-D4": 39.9, "LC-ωPBE-D3(BJ)": 55.6, "ωB97M-V in C-PCM": 53.2}, {"member": "HF with H₃O⁺", "ωB97M-V": 68.4, "PBE0-D3(BJ)": 73.9, "r²SCAN-D4": 66.9, "LC-ωPBE-D3(BJ)": 73.8, "CCSD(T)": 78.2, "ωB97M-V in C-PCM": 80.4}, {"member": "F⁻ with NH₄⁺", "ωB97M-V": 82.2, "PBE0-D3(BJ)": 80.2, "r²SCAN-D4": 74.0, "LC-ωPBE-D3(BJ)": 88.5, "ωB97M-V in C-PCM": 74.7}, {"member": "HF with HCl", "ωB97M-V": 62.7, "PBE0-D3(BJ)": 72.5, "r²SCAN-D4": 61.6, "LC-ωPBE-D3(BJ)": 68.0, "ωB97M-V in C-PCM": 68.8}, {"member": "HF with acetic acid", "ωB97M-V": 50.1, "PBE0-D3(BJ)": 54.5, "r²SCAN-D4": 42.5, "LC-ωPBE-D3(BJ)": 55.3, "ωB97M-V in C-PCM": 59.7}, {"member": "water, helped by HF", "ωB97M-V": 87.3, "PBE0-D3(BJ)": 85.3, "r²SCAN-D4": 75.7, "LC-ωPBE-D3(BJ)": 83.2, "ωB97M-V in C-PCM": 96.0}, {"member": "water, helped by F⁻", "ωB97M-V": 87.5, "PBE0-D3(BJ)": 86.8, "r²SCAN-D4": 75.7, "LC-ωPBE-D3(BJ)": 91.7, "ωB97M-V in C-PCM": 75.5}, {"member": "H₃PO₄", "ωB97M-V": 74.6, "PBE0-D3(BJ)": 75.9, "r²SCAN-D4": 74.3, "LC-ωPBE-D3(BJ)": 75.0, "ωB97M-V in C-PCM": 75.4}, {"member": "H₂PO₄⁻", "ωB97M-V": 58.1, "PBE0-D3(BJ)": 55.9, "r²SCAN-D4": 49.2, "LC-ωPBE-D3(BJ)": 54.7, "ωB97M-V in C-PCM": 53.3}, {"member": "H₃PO₄ with H₃O⁺", "ωB97M-V": 84.4, "PBE0-D3(BJ)": 81.0, "r²SCAN-D4": 77.3, "LC-ωPBE-D3(BJ)": 82.4, "ωB97M-V in C-PCM": 99.1}, {"member": "water, helped by H₃PO₄", "ωB97M-V": 71.8, "PBE0-D3(BJ)": 67.0, "r²SCAN-D4": 57.1, "LC-ωPBE-D3(BJ)": 66.3, "ωB97M-V in C-PCM": 68.7}, {"member": "water, helped by H₂PO₄⁻", "ωB97M-V": 58.8, "ωB97M-V in C-PCM": 54.8}, {"member": "H₂SO₄", "ωB97M-V": 68.5, "PBE0-D3(BJ)": 71.6, "r²SCAN-D4": 70.1, "LC-ωPBE-D3(BJ)": 69.1, "ωB97M-V in C-PCM": 68.3}, {"member": "water, helped by H₂SO₄", "ωB97M-V": 73.6, "PBE0-D3(BJ)": 77.6, "r²SCAN-D4": 73.3, "LC-ωPBE-D3(BJ)": 74.2, "ωB97M-V in C-PCM": 71.9}, {"member": "HCl", "ωB97M-V": 87.1, "PBE0-D3(BJ)": 95.5, "r²SCAN-D4": 96.5, "LC-ωPBE-D3(BJ)": 89.5, "ωB97M-V in C-PCM": 87.2}, {"member": "NH₃", "ωB97M-V": 113.2, "PBE0-D3(BJ)": 112.4, "r²SCAN-D4": 100.9, "LC-ωPBE-D3(BJ)": 108.8, "ωB97M-V in C-PCM": 114.2}, {"member": "water, helped by NH₃", "ωB97M-V": 58.6, "PBE0-D3(BJ)": 57.1, "r²SCAN-D4": 48.8, "LC-ωPBE-D3(BJ)": 59.0, "ωB97M-V in C-PCM": 62.6}, {"member": "water, helped by NH₄⁺", "ωB97M-V": 96.4, "PBE0-D3(BJ)": 90.1, "r²SCAN-D4": 79.8, "LC-ωPBE-D3(BJ)": 97.4, "ωB97M-V in C-PCM": 107.9}, {"member": "OH⁻ with N(CH₃)₄⁺", "ωB97M-V": 37.3, "PBE0-D3(BJ)": 43.0, "r²SCAN-D4": 38.1, "LC-ωPBE-D3(BJ)": 41.7, "ωB97M-V in C-PCM": 35.7}, {"member": "NH₂OH, by its O", "ωB97M-V": 88.7, "PBE0-D3(BJ)": 90.4, "r²SCAN-D4": 82.9, "LC-ωPBE-D3(BJ)": 90.2, "ωB97M-V in C-PCM": 93.7}, {"member": "HO₂⁻, keeping its O–O bond", "ωB97M-V": 61.5, "PBE0-D3(BJ)": 63.1, "r²SCAN-D4": 53.6, "LC-ωPBE-D3(BJ)": 69.9, "ωB97M-V in C-PCM": 53.6}, {"member": "H₂O₂, keeping its O–O bond", "ωB97M-V": 84.6, "PBE0-D3(BJ)": 91.5, "r²SCAN-D4": 81.0, "LC-ωPBE-D3(BJ)": 92.3, "ωB97M-V in C-PCM": 87.2}, {"member": "acetic acid", "ωB97M-V": 79.2, "PBE0-D3(BJ)": 81.4, "r²SCAN-D4": 78.2, "LC-ωPBE-D3(BJ)": 80.4, "ωB97M-V in C-PCM": 89.1}, {"member": "water, helped by acetic acid", "ωB97M-V": 92.2, "PBE0-D3(BJ)": 85.4, "r²SCAN-D4": 75.5, "LC-ωPBE-D3(BJ)": 88.8, "ωB97M-V in C-PCM": 92.4}]}, {"quantity": "the free energy of the whole reaction with the neutral reagent, between separate molecules with no explicit water at 25 °C, in kJ/mol", "methods_and_checks": ["Each cluster is a free molecule, whose name gives the bond that breaks after a dash, or as atoms 1 and 2 of its SMILES, and one step's rate isn't a film's etch rate. The functionals' values are def2-TZVPD single points by PySCF 2.15.1, in SMD water unless another continuum is named, on B3LYP-D4's structures, which a learned potential proposed, and with B3LYP-D4's vibrations. Any CCSD(T) is Psi4 1.11's DLPNO, with MP2's correction to the basis limit and ωB97M-V's solvation. The separate reactants are the cluster alone, and the etchant with its waters, each at 1 mol/L but for water, which is pure.", "Against eight measured equilibria, ωB97M-V's net reactions are 28 kJ/mol (109%) too favourable for the four in which HF replaces a borate's OH, and 6 (47%) off on average for the rest.", {"for": ["HF"], "about": "Against the NBS tables (Wagman et al., J. Phys. Chem. Ref. Data 11, Suppl. 2, 1982), ωB97M-V in SMD hydrates a lone HF 14 kJ/mol (43%) too weakly, and a water 4 kJ/mol (16%) too strongly, which by itself makes the side with HF too high."}], "members": [{"member": "water", "ωB97M-V": 3.9, "PBE0-D3(BJ)": 5.3, "r²SCAN-D4": 3.0, "LC-ωPBE-D3(BJ)": 7.3, "CCSD(T)": 6.0, "ωB97M-V in C-PCM": 4.2}, {"member": "HF", "ωB97M-V": -27.0, "PBE0-D3(BJ)": -24.5, "r²SCAN-D4": -29.9, "LC-ωPBE-D3(BJ)": -22.6, "CCSD(T)": -26.2, "ωB97M-V in C-PCM": -24.2}, {"member": "H₃PO₄", "ωB97M-V": 7.9, "PBE0-D3(BJ)": 8.6, "r²SCAN-D4": 9.6, "LC-ωPBE-D3(BJ)": 6.5, "CCSD(T)": 9.9, "ωB97M-V in C-PCM": 12.2}, {"member": "H₂SO₄", "ωB97M-V": 21.8, "PBE0-D3(BJ)": 23.7, "r²SCAN-D4": 23.6, "LC-ωPBE-D3(BJ)": 21.5, "CCSD(T)": 23.1, "ωB97M-V in C-PCM": 21.4}, {"member": "HCl", "ωB97M-V": 17.0, "PBE0-D3(BJ)": 13.2, "r²SCAN-D4": 16.4, "LC-ωPBE-D3(BJ)": 17.9, "CCSD(T)": 18.9, "ωB97M-V in C-PCM": 23.0}, {"member": "NH₃", "ωB97M-V": 49.3, "PBE0-D3(BJ)": 48.5, "r²SCAN-D4": 51.0, "LC-ωPBE-D3(BJ)": 49.7, "CCSD(T)": 52.3, "ωB97M-V in C-PCM": 55.4}, {"member": "NH₂OH, by its O", "ωB97M-V": 15.9, "PBE0-D3(BJ)": 19.5, "r²SCAN-D4": 15.3, "LC-ωPBE-D3(BJ)": 20.9, "CCSD(T)": 17.6, "ωB97M-V in C-PCM": 19.9}, {"member": "H₂O₂, keeping its O–O bond", "ωB97M-V": 28.9, "PBE0-D3(BJ)": 32.4, "r²SCAN-D4": 26.4, "LC-ωPBE-D3(BJ)": 35.0, "CCSD(T)": 30.0, "ωB97M-V in C-PCM": 28.4}, {"member": "acetic acid", "ωB97M-V": 25.7, "PBE0-D3(BJ)": 29.9, "r²SCAN-D4": 27.0, "LC-ωPBE-D3(BJ)": 29.6, "CCSD(T)": 27.7, "ωB97M-V in C-PCM": 26.9}], "agreement": {"margin": 4.0, "all methods": {"on_each_member's_sign": {"agree": 8, "disagree": 0, "too_close_to_tell": 1}, "on_each_pair's_order": {"agree": 28, "disagree": 0, "too_close_to_tell": 8}}, "PBE0-D3(BJ) against ωB97M-V": {"on_each_member's_sign": {"agree": 8, "disagree": 0, "too_close_to_tell": 1}, "on_each_pair's_order": {"agree": 32, "disagree": 0, "too_close_to_tell": 4}, "mean_difference": 1.47, "mean_absolute_difference_as_percent_of_the_mean_size": 11.3, "mean_absolute_difference_in_changes_between_members_as_percent_of_their_mean_size": 12.3}, "r²SCAN-D4 against ωB97M-V": {"on_each_member's_sign": {"agree": 8, "disagree": 0, "too_close_to_tell": 1}, "on_each_pair's_order": {"agree": 31, "disagree": 0, "too_close_to_tell": 5}, "mean_difference": -0.111, "mean_absolute_difference_as_percent_of_the_mean_size": 7.1, "mean_absolute_difference_in_changes_between_members_as_percent_of_their_mean_size": 9.1}, "LC-ωPBE-D3(BJ) against ωB97M-V": {"on_each_member's_sign": {"agree": 8, "disagree": 0, "too_close_to_tell": 1}, "on_each_pair's_order": {"agree": 30, "disagree": 0, "too_close_to_tell": 6}, "mean_difference": 2.49, "mean_absolute_difference_as_percent_of_the_mean_size": 13.1, "mean_absolute_difference_in_changes_between_members_as_percent_of_their_mean_size": 13.5}, "CCSD(T) against ωB97M-V": {"on_each_member's_sign": {"agree": 8, "disagree": 0, "too_close_to_tell": 1}, "on_each_pair's_order": {"agree": 32, "disagree": 0, "too_close_to_tell": 4}, "mean_difference": 1.77, "mean_absolute_difference_as_percent_of_the_mean_size": 8.1, "mean_absolute_difference_in_changes_between_members_as_percent_of_their_mean_size": 3.2}, "ωB97M-V in C-PCM against ωB97M-V": {"on_each_member's_sign": {"agree": 8, "disagree": 0, "too_close_to_tell": 1}, "on_each_pair's_order": {"agree": 29, "disagree": 0, "too_close_to_tell": 7}, "mean_difference": 2.64, "mean_absolute_difference_as_percent_of_the_mean_size": 13.0, "mean_absolute_difference_in_changes_between_members_as_percent_of_their_mean_size": 13.4}}}]}